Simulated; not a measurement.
{"formula": "Ba5Ge2Si", "space_group": "I4/mcm", "property": "orbital make-up of the electronic states", "method": {"name": "r²SCAN, with Löwdin's projections of the states", "program": "our DFT code", "known_error": "In our tests on 61 crystals, our DFT code and VASP agreed within 0.05 eV on a centre and 1 point on a share nine times in ten, but another choice of orbitals often changes a share by 10 to 60% of itself, and typically moves a centre by 0.1 eV, or by 0.3 for an early metal's d and 0.7 for a metal's p."}, "notes": ["Our DFT code projects the states on free atoms' orbitals, made orthogonal by Löwdin's method, and our own script averages over energy, so counts and shares are approximate.", "A shell's centre is the mean energy of the middle 80% of its filled states, over all its element's atoms, and its marks are the means around their 10% and 90% points. Its count includes its share of the bonds, so a formally empty shell has one too.", "Energies are from the Fermi level, and states are counted down to −17 eV. A shell may have gaps between its marks, so its centre is a mean and needn't be a level. Weight in a distant band can pull a mark far out, and the centre too.", "Densities of states are of both spins, and are converged to about 5%, except beside narrow peaks and in dips. Those at the Fermi level are averaged over about 0.1 eV, so beside a steep edge they take in its tail.", "The rest of the states lies in shells that aren't named, such as most elements' outer s, or in no orbital, as between the atoms. Most metals' empty p shells aren't projected on, so their neighbours' counts and shares take in part of that weight.", "The empty d shell of Ba is projected on for the shares, and not for the counts.", "The d shell of Ba is wide enough to take in part of the neighbours' states, so its weight at the Fermi level can be too high.", "These states are calculated without spin–orbit coupling, which would split Ba 5p."], "structure": {"cell": {"a": 8.578, "c": 16.509}, "sites": [["Ba", "4c", 0, 0, 0], ["Ba", "16l", 0.1827, 0.6827, 0.1417], ["Ge", "8h", 0.3934, 0.8934, 0], ["Si", "4a", 0, 0, 0.25]], "relaxed_in": "r²SCAN", "starting_structure": "a calculated one from the Alexandria database"}, "values": {"filled_shells": {"Ba 5p": {"electrons_per_atom": 6.0, "centre_eV": -14.24, "lower_mark_eV": -14.7, "upper_mark_eV": -13.9}, "Ge 4s": {"electrons_per_atom": 1.7, "centre_eV": -7.67, "lower_mark_eV": -8.9, "upper_mark_eV": -6.0}, "Ge 4p": {"electrons_per_atom": 4.0, "centre_eV": -1.48, "lower_mark_eV": -4.4, "upper_mark_eV": -0.5}, "Si 3p": {"electrons_per_atom": 4.2, "centre_eV": -1.04, "lower_mark_eV": -1.8, "upper_mark_eV": -0.6}}, "states_at_the_fermi_level_per_eV_per_atom": 0.35, "mean_states_per_eV_per_atom_in_ranges_from_the_fermi_level": {"−1.5 to 0 eV": 0.83, "−0.3 to 0 eV": 0.2, "0 to 0.3 eV": 0.58, "0 to 1.5 eV": 0.93}, "shares_at_the_fermi_level_percent": {"Ba 5d": 56, "Ge 4p": 19, "Si 3p": 4, "Ge 4s": 2, "the rest": 19}, "states_at_the_fermi_level_per_eV_per_atom_of_its_element": {"Ba 5d": 0.31, "Ge 4s": 0.024, "Ge 4p": 0.26, "Si 3p": 0.11}}, "ground_state": {"method": "r²SCAN", "program": "our DFT code", "energy_above_hull_meV_per_atom": 50, "magnetic_order": "none"}, "notes_on_the_results": {"notes": ["Within 1.5 eV of the Fermi level the density of states, per eV and atom and averaged over about 0.1 eV, is highest (1.50) at +1.10 eV. Within 1.5 eV of the Fermi level it is lowest (0.20) at −0.20 eV."]}, "run_times": {"this_property": ["Our DFT code, r²SCAN single point with density of states, 2 runs (16 atoms, 5×5×5 k-mesh, 9×9×9 k-mesh for the density of states): 43 to 60 s each on 16 vCPUs (AMD EPYC).", "Of these, the runs added for the analysis of the shells (methods run: r²SCAN) used 16 vCPU-minutes.", "Of these, the runs added for the analysis of the Fermi level (methods run: r²SCAN) used 11 vCPU-minutes.", "A calculation may also rest on runs that weren't added for it."]}}